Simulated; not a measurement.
{"formula": "ZrNi4Ag", "space_group": "F-43m", "property": "plasma frequency and Fermi velocity", "method": {"name": "r²SCAN", "program": "The DFT code and BoltzTraP2 26.3.1", "known_error": "In our tests on 28 metals, its plasma frequencies missed the measured ones by 13% in the median and were mostly too high, most of all in the magnets Fe and FeSn, at 1.7 and 2.6 times the measured."}, "notes": ["BoltzTraP2 interpolated the bands from 104 irreducible k-points. The sums over the Fermi surface are at 300 K, without spin–orbit coupling. The plasma frequency is Drude's, unscreened. All electrons are taken to have one mean free path λ, which isn't calculated. Correlations that make electrons heavier are left out."], "caution": "The crystal's structure or ground state is in some doubt; see the notes after the results.", "structure": {"cell": {"a": 6.781}, "sites": [["Zr", "4a", 0, 0, 0], ["Ni", "16e", 0.6243, 0.6243, 0.6243], ["Ag", "4c", 0.25, 0.25, 0.25]], "relaxed_in": "r²SCAN", "starting_structure": "a calculated one, made by putting other elements into a structure from the Materials Project or the Crystallography Open Database and relaxing it with the learned potential PET-OMat"}, "values": {"plasma_frequency_eV": 3.65, "rms_fermi_velocity_1e5_m_per_s": 3.3, "resistivity_times_mean_free_path_1e-16_ohm_m2": 12.4}, "ground_state": {"method": "r²SCAN", "program": "dft", "energy_above_hull_meV_per_atom": 0, "magnetic_order": "none", "kind_of_order_is_decided_in_this_method": false}, "notes_on_the_results": {"notes": ["On their own k-mesh, these sums have 0.61 states per eV and atom at the Fermi level.", "The remaining notes are on the crystal's structure and ground state.", "The magnetic order is undecided, since the lowest states are too close to rank with confidence."]}, "run_times": {"this_property": ["r²SCAN single point with band energies, 3 runs (6 atoms, 8×8×8 k-mesh): from 9 s (bands at 45 k-points) to 30 s (bands at 320 k-points) on 4 vCPUs (AMD EPYC), summing to 52 s.", "BoltzTraP2, band interpolation and Boltzmann transport, 2 runs (6 atoms, 6 bands): 4 s (45 irreducible k-points) and 4 s (104 irreducible k-points) on 4 vCPUs (AMD EPYC).", "Together these used 4.0 vCPU-minutes."]}}